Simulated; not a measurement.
{"formula": "MnCu5Zn6", "space_group": "Immm", "property": "magnetic moments under pressure", "method": {"name": "r²SCAN, from cells of slightly less and more volume with the shape and atoms relaxed, at 0 K", "program": "dft", "known_error": "In our tests of r²SCAN on three strongly magnetic metals, the net moment's fall with pressure was within 12% of the measured one in two of them, but three times too small in YFe₂, and in 29 crystals whose d ln m/d ln V was 1 or more, another meta-GGA found no magnetic order in half, and typically differed by a factor of two in the rest."}, "notes": ["The remaining notes are on the crystal's structure and ground state.", "r²SCAN can give a metal moments that are too large, or that the real one lacks, and can choose the wrong order."], "values": {"log_moment_slope_with_log_volume": 0.42, "hydrostatic_bulk_modulus_GPa": 125}, "structure": {"cell": {"a": 3.846, "b": 6.964, "c": 11.431}, "sites": [["Mn", "2a", 0, 0, 0], ["Cu", "2d", 0.5, 0, 0.5], ["Cu", "4i", 0, 0, 0.3253], ["Cu", "4j", 0.5, 0, 0.1626], ["Zn", "4h", 0, 0.2362, 0.5], ["Zn", "8l", 0, 0.2595, 0.1681]], "relaxed_in": "r²SCAN", "starting_structure": "a calculated one from the Alexandria database"}, "ground_state": {"method": "r²SCAN", "program": "dft", "energy_above_hull_meV_per_atom": 30, "magnetic_order": "ferromagnetic"}, "notes_on_the_results": {"notes": ["With 2% less and more volume (steps of 0.02 in ln V), and the shape and atoms relaxed, in the same magnetic order, the pressure changes by +2.61 and −2.37 GPa, which is a bulk modulus of 125 GPa. Each 1% of volume changes a by 0.34%, b by 0.31% and c by 0.34%.", "The integral of the spin density's size, which is 0.39 μB per atom, changes by −0.86% when squeezed and by +0.82% when stretched, so d ln m/d ln V is 0.42. The net moment changes by −0.032 and +0.030 μB per formula unit."]}, "run_times": {"this_property": ["r²SCAN relaxation in a fixed cell, 8 runs (12 atoms, 540 k-points, spin-polarised): from 28 s (2 steps) to 70 s (3 steps) on 16 vCPUs (Intel Xeon), summing to 6.5 min."]}}